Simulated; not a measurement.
{"what": "The passage of one Ir atom through monolayer 1H-WSe₂ with no defect, at 6% biaxial tension.", "series": ["Metals through monolayer 1H-WSe₂ with no defect, at 6% biaxial tension (the metal changes)", "Ir through monolayer 1H-WSe₂ with no defect, under biaxial tension (the strain changes)"], "method": "Plane-wave PAW DFT in our DFT code, with a smooth cutoff about 570 eV, Gaussian smearing of 0.01 eV, a dipole correction and a search for lower electronic states at each minimum and top. Structures, and every value that names no other method, are from r²SCAN+rVV10 on Γ alone, at its own lattice constant. The values of HSE06+rVV10, rev-vdW-DF2, RPBE are single points at those structures, and not their own minima or saddles. HSE06's rVV10 has our DFT code's own fitted damping. RPBE has no dispersion. Each value under energies includes the change that r²SCAN+rVV10 gave on a Γ-centred 3×3 k-mesh. The periodic cell is neutral, with one guest, and the sheet free-standing, with no substrate, metal film or field. Energies are static, with no zero-point or thermal terms, and with collinear spin and no spin–orbit coupling.", "search": "The learned potential PET-MAD-S 1.6 proposed the structures: it dropped the atom on up to ten spots of each face (or of one, where they're alike) and put it at 16 random places in the sheet, all within 2.6 Å of the cell's middle, and relaxed 7 ways through, of which 1 had its minima relaxed in DFT. The minima and tops given here were then relaxed in r²SCAN+rVV10, with every atom free and the cell fixed, the tops by a climbing elastic band. The atom was also dropped on any of the usual sites that those lacked in r²SCAN+rVV10 itself. The path is the lowest over all those hops, which may be joined through copies by symmetry. Hops that looked far lower than the highest weren't climbed. No path was tried on which the atom stays behind in place of one of the sheet's, so a lower route may exist.", "lab_check": "The barriers are unchecked, as we found no measured one for a metal's passage through a known opening. Against related measurements, mostly on supported sheets or bulk crystals, r²SCAN+rVV10 missed two of our marks. Taking a top under the free atom's energy plus 0.3 eV as passable, it gave 4 of 5 reported outcomes (3 of them inferred with DFT's help), but not the only one that was blocked, Au at bilayer silica. For K on graphene it gave a binding 46% (0.46 eV) stronger, and a height just over 7% lower, than those on graphite, against marks of 25% and 7%. It met our marks on 6 bond lengths in graphene's holes (1.2% off on average; 4 are EXAFS fits of N-doped carbon powders) and on adatoms' sites and magnetism (5 of 6 right, but not Co's site).", "known_errors": "The search can miss a lower path or minimum. A second one, with other random starts and twice the effort, moved 5 of 58 random cases' barriers by over 0.1 eV: one down by 0.4 eV (53%), and four up by 8 to 14%. Another learned potential led DFT to a barrier over 0.1 eV lower in 2 of 27 (by 4 to 5%), and to such a deeper minimum in 1 of 28 (by 7% of its binding). Cells about twice as large moved 10 barriers by 0.05 eV on average (1.5% of their mean, but 45% of the smallest), and their binding energies by up to 7%, though the cases that depend most on the k-mesh weren't among them. In 4 cases VASP, on the same structures, differed by up to 0.02 eV in the barrier (at most 8%) and up to 0.13 eV in the binding energy (29% of that one).", "definitions": "A minimum counts if the guest has pulled none of the sheet's atoms from its place, or else only where no other was found. A landing is the lowest such one that an atom dropped from that side relaxed into, which can lie within the sheet, or at which the proposed paths stopped at over 2.2 Å from the middle on that side, if the way from there has the same top. A barrier is the path's top over that landing, so it leaves out the energy to get away again afterwards. The binding energy is the free atom's and the empty sheet's, less that of the deepest minimum that counts, which needn't lie on the path. A height is over the sheet's middle plane, as that lies about the atom. The solid metal is fcc Ir.", "empty_sheet": {"cell": "W27Se54", "unstrained_lattice_constant_A": 3.299, "faces_are_alike": true, "widest_straight_channel_radius_to_the_nuclei_A": 2.02, "cell_moment_muB": {"r²SCAN+rVV10": 0.0, "HSE06+rVV10": 0.0, "rev-vdW-DF2": 0.0, "RPBE": 0.0}, "highest_filled_and_lowest_empty_level_from_the_upper_vacuum_eV": {"r²SCAN+rVV10": [-5.33, -4.56], "HSE06+rVV10": [-5.57, -4.47]}}, "free_atom_moment_muB": {"r²SCAN+rVV10": 3.0, "HSE06+rVV10": 3.0, "rev-vdW-DF2": 3.0, "RPBE": 3.0}, "outcome": "A trap lies on the path, out of which the atom has to climb about 1.6 eV in r²SCAN+rVV10, more than the barrier from above. In its deepest minimum the guest has opened a bond of the sheet, and pushed one W 1.6 Å from its site. That minimum still counts, as each atom keeps at least half of its bonds.", "energies": {"barrier_from_above_eV": {"r²SCAN+rVV10": 0.7, "HSE06+rVV10": 0.52, "rev-vdW-DF2": 0.75, "RPBE": 0.81}, "binding_energy_eV": {"r²SCAN+rVV10": 5.78, "HSE06+rVV10": 6.12, "rev-vdW-DF2": 5.68, "RPBE": 4.32}, "top_over_the_free_atom_eV": {"r²SCAN+rVV10": -4.13, "HSE06+rVV10": -4.23, "rev-vdW-DF2": -4.18, "RPBE": -2.86}, "top_over_the_deepest_minimum_eV": {"r²SCAN+rVV10": 1.66, "HSE06+rVV10": 1.89, "rev-vdW-DF2": 1.49, "RPBE": 1.47}, "deepest_minimum_over_the_solid_metal_eV": {"r²SCAN+rVV10": 1.8}, "top_over_the_solid_metal_eV": {"r²SCAN+rVV10": 3.46}}, "agreement": {"barrier_from_above": "The 4 functionals span 0.29 eV (41% of r²SCAN+rVV10's value), and agree on the sign.", "binding_energy": "The 4 functionals span 1.80 eV (31% of r²SCAN+rVV10's value), and agree on the sign.", "top_over_the_free_atom": "The 4 functionals span 1.37 eV (33% of r²SCAN+rVV10's value), and agree on the sign."}, "landing_from_above": {"height_A": 1.17, "nearest_neighbours_A": {"W": [2.26, 2.81, 2.81], "Se": [2.4, 2.4, 2.75]}, "guest_hirshfeld_moment_muB": 0.23, "guest_bader_charge_e": -0.37, "sheet_bonds_opened": ["Se–W from 2.58 to 3.46 Å", "Se–W from 2.58 to 3.45 Å"], "largest_move_of_a_sheet_atom_A": 0.69, "cell_moment_muB": {"r²SCAN+rVV10": 1.0, "HSE06+rVV10": 1.0, "rev-vdW-DF2": 1.0, "RPBE": 1.0}, "highest_filled_and_lowest_empty_level_from_the_upper_vacuum_eV": {"r²SCAN+rVV10": [-5.27, -4.84], "HSE06+rVV10": [-5.54, -4.72]}}, "deepest_minimum": {"height_A": 0.0, "nearest_neighbours_A": {"Se": [2.44, 2.44, 2.56, 2.56], "W": [2.5, 2.78, 2.84]}, "guest_hirshfeld_moment_muB": 0.06, "guest_bader_charge_e": -0.2, "sheet_bonds_opened": ["Se–W from 2.58 to 4.19 Å", "Se–W from 2.58 to 4.19 Å"], "sheet_bonds_made": ["Se–W from 4.34 to 2.75 Å", "Se–W from 4.34 to 2.75 Å"], "largest_move_of_a_sheet_atom_A": 1.62, "cell_moment_muB": {"r²SCAN+rVV10": 1.0, "HSE06+rVV10": 1.0, "rev-vdW-DF2": 1.0, "RPBE": 1.0}, "highest_filled_and_lowest_empty_level_from_the_upper_vacuum_eV": {"r²SCAN+rVV10": [-5.1, -4.67], "HSE06+rVV10": [-5.35, -4.58]}}, "top_of_the_path": {"height_A": 0.63, "nearest_neighbours_A": {"W": [2.38, 2.67, 2.69], "Se": [2.47, 2.48, 2.49, 2.7]}, "guest_hirshfeld_moment_muB": 0.04, "guest_bader_charge_e": -0.3, "sheet_bonds_opened": ["Se–W from 2.58 to 4.12 Å", "Se–W from 2.58 to 3.08 Å"], "largest_move_of_a_sheet_atom_A": 0.88, "cell_moment_muB": {"r²SCAN+rVV10": 1.0, "HSE06+rVV10": 1.0, "rev-vdW-DF2": 1.0, "RPBE": 1.0}, "highest_filled_and_lowest_empty_level_from_the_upper_vacuum_eV": {"r²SCAN+rVV10": [-5.05, -4.77], "HSE06+rVV10": [-5.38, -4.73]}, "energy_of_bending_the_sheet_alone_eV": 4.03}, "path": {"about": "From above to below, in r²SCAN+rVV10, without the finer mesh. Energies count from the landing from above, and the images' include the smearing's entropy.", "steps": [{"minimum_eV": 0.0, "height_A": 1.17, "nearest_neighbours_A": {"W": [2.26, 2.81, 2.81], "Se": [2.4, 2.4, 2.75]}}, {"hop": "climbed", "top_eV": 0.64, "images_height_A": [1.17, 0.78, 0.63, 0.33, 0.0], "images_eV": [0.0, 0.35, 0.64, -0.22, -0.97], "images_cell_moment_muB": [1.0, 1.0, 1.0, 1.0, 1.0]}, {"minimum_eV": -0.97, "height_A": 0.0, "nearest_neighbours_A": {"Se": [2.44, 2.44, 2.56, 2.56], "W": [2.5, 2.78, 2.84]}}, {"hop": "a copy of another by symmetry", "top_eV": 0.64, "images_height_A": [-0.0, -0.33, -0.63, -0.78, -1.17], "images_eV": [-0.97, -0.22, 0.64, 0.35, 0.0], "images_cell_moment_muB": [1.0, 1.0, 1.0, 1.0, 1.0]}, {"minimum_eV": 0.0, "height_A": -1.17, "nearest_neighbours_A": {"W": [2.26, 2.81, 2.81], "Se": [2.4, 2.4, 2.75]}}], "higher_paths_tops_eV": [1.47]}, "structures": {"about": "Cartesian positions in Å, from r²SCAN+rVV10, of the guest and of 24 of the sheet's atoms about its way.", "cell": [[15.737, 9.086, 0.0], [-15.737, 9.086, 0.0], [0.0, 0.0, 17.0]], "empty": ["W 3.50 2.02 0.00", "W 0.00 2.02 0.00", "Se 1.75 1.01 1.60", "Se 1.75 1.01 -1.60", "Se 0.00 4.04 1.60", "Se 0.00 4.04 -1.60", "W -3.50 -4.04 0.00", "Se -1.75 -5.05 1.60", "Se -1.75 -5.05 -1.60", "W 0.00 -4.04 0.00", "W -1.75 -1.01 0.00", "Se 0.00 -2.02 1.60", "Se 0.00 -2.02 -1.60", "W 1.75 -1.01 0.00", "Se 3.50 -2.02 1.60", "Se 3.50 -2.02 -1.60", "W -5.25 -1.01 0.00", "Se -3.50 -2.02 1.60", "Se -3.50 -2.02 -1.60", "Se -5.25 1.01 1.60", "Se -5.25 1.01 -1.60", "W -3.50 2.02 0.00", "Se -1.75 1.01 1.60", "Se -1.75 1.01 -1.60"], "landing_from_above": ["Ir -0.51 -0.30 1.33", "W 3.51 2.03 0.06", "W -0.02 2.24 0.21", "Se 1.84 1.06 1.75", "Se 1.68 0.97 -1.38", "Se 0.03 4.27 1.69", "Se 0.00 4.08 -1.57", "W -3.55 -4.08 -0.07", "Se -1.80 -5.08 1.58", "Se -1.72 -5.06 -1.61", "W 0.05 -4.15 0.06", "W -2.00 -1.16 -0.14", "Se 0.46 -2.40 1.94", "Se 0.04 -2.08 -1.44", "W 1.93 -1.14 0.21", "Se 3.71 -2.11 1.69", "Se 3.53 -2.04 -1.57", "W -5.31 -1.03 -0.07", "Se -3.63 -2.10 1.53", "Se -3.71 -2.14 -1.80", "Se -5.30 0.99 1.58", "Se -5.24 1.04 -1.61", "W -3.57 2.11 0.06", "Se -1.85 1.60 1.94", "Se -1.78 1.08 -1.44"], "deepest_minimum": ["Ir -0.71 -0.47 0.00", "W 3.55 2.01 0.00", "W 0.08 2.20 0.00", "Se 1.84 1.02 1.58", "Se 1.84 1.02 -1.58", "Se 0.05 4.15 1.63", "Se 0.05 4.15 -1.63", "W -3.65 -4.14 0.00", "Se -1.74 -4.98 1.58", "Se -1.74 -4.98 -1.58", "W 0.13 -4.08 0.00", "W -3.20 -0.29 0.00", "Se 0.26 -2.06 1.58", "Se 0.26 -2.06 -1.58", "W 2.06 -1.10 0.00", "Se 3.70 -2.10 1.64", "Se 3.70 -2.10 -1.64", "W -5.65 -1.29 0.00", "Se -3.81 -2.14 1.63", "Se -3.81 -2.14 -1.63", "Se -5.14 0.90 1.55", "Se -5.14 0.90 -1.55", "W -3.45 2.33 0.00", "Se -1.70 1.23 1.64", "Se -1.70 1.23 -1.64"], "top_of_the_path": ["Ir -0.35 -0.40 0.74", "W 3.51 1.99 0.02", "W -0.05 2.16 0.03", "Se 1.80 0.93 1.68", "Se 1.78 0.94 -1.50", "Se -0.02 4.13 1.62", "Se -0.01 4.10 -1.64", "W -3.61 -4.01 -0.01", "Se -1.78 -4.99 1.62", "Se -1.69 -4.95 -1.51", "W 0.20 -4.19 0.16", "W -2.53 -0.65 -0.17", "Se 0.57 -2.34 1.94", "Se 0.07 -1.99 -1.13", "W 2.14 -1.19 0.13", "Se 3.83 -2.14 1.70", "Se 3.68 -2.11 -1.63", "W -5.46 -1.06 -0.06", "Se -3.76 -2.03 1.58", "Se -3.77 -2.11 -1.77", "Se -5.32 1.02 1.52", "Se -5.31 1.03 -1.64", "W -3.55 2.15 -0.06", "Se -1.92 1.25 1.74", "Se -1.84 1.29 -1.71"]}, "run_times": ["relaxation with r²SCAN+rVV10 in our DFT code (3 atoms): 8 s on 8 vCPUs (AMD EPYC).", "starting structures, relaxed by the learned potential PET-MAD-S 1.6 (81 atoms): 40 s on 4 vCPUs (AMD EPYC).", "r²SCAN+rVV10 relaxations in our DFT code, with searches for lower electronic states, 10 runs (81 to 82 atoms): 154 to 2,217 s each on 16 vCPUs (AMD EPYC, Intel Xeon).", "a search for resting places and paths, by the learned potential PET-MAD-S 1.6 (82 atoms): 1,376 s on 8 vCPUs (Intel Xeon).", "r²SCAN+rVV10 climbing elastic band in our DFT code, with a search for lower electronic states at its top, 3 runs (82 atoms): 1,960 to 4,574 s each on 16 vCPUs (AMD EPYC).", "single points in our DFT code, with searches for lower electronic states, by r²SCAN+rVV10, rev-vdW-DF2, RPBE, 5 runs (1 to 82 atoms): 139 to 4,001 s each on 16 vCPUs (AMD EPYC, Intel Xeon, Intel Xeon 6975P-C).", "HSE06+rVV10 single point in our DFT code, started from r²SCAN+rVV10's, with searches for lower electronic states, 3 runs (82 atoms): 76 to 133 s each on one H100.", "single points in our DFT code, with searches for lower electronic states, by r²SCAN+rVV10 (81 atoms): 683 s on 16 vCPUs (Intel Xeon 6975P-C).", "HSE06+rVV10 single point in our DFT code, started from r²SCAN+rVV10's, with searches for lower electronic states, 2 runs (1 to 81 atoms): 32 to 63 s each on one H200.", "r²SCAN+rVV10 relaxation of the solid metal in our DFT code (1 atoms): 9 s on 8 vCPUs (AMD EPYC)."]}